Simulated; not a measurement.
{"material": "amorphous B₆₈H₂₁C₁₁ at 1.583 g/cm³", "family": "covalent amorphous films", "design": {"base": "B", "second": "C", "second_percent": 11, "third": "H", "third_percent": 21, "fourth": null, "fourth_percent": 0, "packing": 69}, "nominal_atomic_percent": {"B": 68.0, "C": 11.0, "H": 21.0}, "method": "One cell of this glass, which learned potentials quenched from the melt and DFT then relaxed. One cell's values scatter about the glass's. Springs hindered gas molecules from forming while it was hot, and where there is Si they also hinder any O from bonding to C or H. The density is an input. So fast a quench leaves far more dangling bonds than a real film has, and the composition may really crystallise or unmix. VASP then calculated the cells in r²SCAN+rVV10 at one k-point, without spin. A cell counts as relaxed if no force is over 0.15 eV/Å. A learned potential proposes how the ions follow a strain or a field, and directions in which it slides are pinned. That can leave one cell's modulus a fifth too high. The moduli are Voigt's averages, an upper bound. Neighbours are counted within 0.4 Å of the sum of their covalent radii but not across four-membered rings, and their means are over the atoms other than hydrogen. The mean bond length averages each kind of bond's median, and leaves out bonds to hydrogen. The formation energy is from the elements' crystals and molecules, whose runs had their own cutoff and k-meshes, with no correction. The electrons' responses are plain r²SCAN's. The spectrum is of independent electrons on a finer mesh, with the empty bands raised by HSE06's shift. The index is at 633 nm, from ε∞ in a finite field, with that spectrum's dispersion. A defect's absorption can pull a cell's index below √ε∞.", "check_against_measurements": {"summary": "Against measurements on deposited films, at their measured densities, this method's mean error, and its root-mean-square error in a change, were: Young's modulus 15% high and 31% (9 cases, and 4 with no value); index 31% high and 76% (10 cases, and 7 with no value); dielectric constant κ 4% low and 23% (13 cases, and 1 with no value). Over amorphous materials of all sorts, they were 1% high and 2% for 50 bond lengths, and 1% high and 13% for 53 coordination numbers. The index did no better than predicting no change. No formation energy or thermal conductivity was compared.", "properties": {"Young's modulus": {"bar": "missed, with an error in a change of 31%, against a bar of 22% and 143% for predicting no change", "least_change_taken_as_resolved": "37%"}, "dielectric constant κ": {"bar": "missed, with an error in a change of 23%, against a bar of 15% and 40% for predicting no change", "least_change_taken_as_resolved": "27%"}, "mean bond length": {"bar": "missed, with an error in a change of 2.7% among films, against a bar of 2% and 22% for predicting no change", "least_change_taken_as_resolved": "4%"}, "mean coordination number": {"bar": "missed, with an error in a change of 13% (15% among films), against a bar of 10% and 69% for predicting no change", "least_change_taken_as_resolved": "17%"}}, "failed": {"refractive index": "an error in a change of 76%, against a bar of 3.5% and 18% for predicting no change"}}, "caution": "Some of these results are doubtful; see the notes after them.", "atoms_in_the_cell": {"B": 81, "C": 13, "H": 25}, "density_g_per_cm3": 1.583, "mean_coordination": 5.521, "mean_bond_length_angstrom": 1.761, "formation_energy_ev_per_atom": 0.14, "pressure_gpa": -2.073, "hse06_gap_between_levels_at_gamma_ev": 1.178, "failures": ["It gave no elastic constants. The learned potential, which proposes the ions' moves, kept sliding into other minima.", "It gave no response to a field. Its ε∞ was very uneven or far too large, as a level in the gap can make it, and is left out."], "structure_from_the_learned_potential": {"cubic_cell_side_angstrom": 10.35, "positions_angstrom": {"B": [[8.863, 7.448, 3.325], [10.242, 6.225, 3.321], [0.124, 9.149, 7.619], [5.595, 0.435, 4.695], [5.497, 5.547, 7.234], [3.46, 9.076, 2.867], [5.746, 3.808, 3.489], [1.999, 8.051, 2.308], [2.6, 7.376, 5.124], [6.186, 6.563, 8.505], [6.382, 8.156, 2.855], [0.204, 7.908, 8.925], [1.484, 7.044, 3.712], [7.914, 8.086, 0.388], [5.35, 6.459, 5.744], [6.473, 3.878, 5.129], [2.067, 8.699, 3.924], [9.824, 6.564, 1.775], [3.79, 8.588, 4.581], [4.11, 9.519, 7.27], [5.928, 8.046, 6.095], [4.744, 7.942, 3.302], [5.916, 2.059, 5.789], [0.553, 7.42, 7.131], [4.169, 6.821, 4.654], [6.466, 8.14, 7.833], [7.674, 2.549, 5.243], [4.959, 0.936, 3.139], [0.846, 8.178, 1.067], [2.785, 5.285, 0.653], [0.688, 9.056, 4.912], [4.296, 7.706, 0.366], [4.839, 3.295, 4.906], [9.469, 9.385, 8.861], [7.246, 0.831, 4.995], [7.42, 3.436, 3.716], [0.1, 9.973, 3.619], [4.371, 1.627, 4.725], [5.307, 5.084, 2.444], [4.825, 9.614, 0.969], [6.284, 5.521, 1.031], [7.877, 9.426, 9.466], [4.573, 5.214, 0.818], [2.887, 8.192, 9.526], [6.294, 2.246, 2.647], [8.325, 9.649, 5.707], [2.542, 9.198, 7.074], [0.591, 9.625, 9.735], [8.751, 7.75, 9.236], [3.681, 7.592, 1.936], [8.368, 6.583, 6.452], [2.755, 5.907, 4.13], [5.684, 0.088, 7.447], [9.319, 8.273, 1.555], [4.982, 7.3, 7.352], [4.453, 5.84, 8.457], [4.966, 9.474, 5.678], [4.153, 6.28, 3.057], [9.401, 7.045, 0.33], [2.563, 6.297, 2.317], [4.485, 2.631, 3.317], [5.46, 6.459, 10.132], [7.286, 5.456, 7.537], [7.572, 8.113, 6.437], [3.67, 6.227, 9.89], [7.014, 6.844, 5.214], [8.301, 9.64, 1.122], [5.046, 9.494, 8.818], [6.678, 0.562, 3.313], [8.866, 9.226, 2.864], [6.498, 7.318, 1.012], [9.23, 0.1, 10.206], [6.545, 6.36, 2.54], [7.817, 7.089, 8.005], [9.388, 8.938, 4.47], [6.61, 9.726, 5.892], [6.491, 9.103, 1.3], [7.884, 1.767, 3.652], [3.535, 4.684, 2.08], [3.278, 7.78, 7.827], [10.138, 7.291, 4.669]], "C": [[1.349, 8.154, 9.995], [9.921, 6.59, 6.114], [1.121, 9.048, 6.464], [4.155, 9.109, 9.995], [4.077, 0.032, 2.15], [7.306, 9.671, 2.545], [6.558, 5.309, 5.984], [1.348, 2.55, 7.607], [3.247, 3.198, 2.501], [5.664, 1.671, 7.326], [6.525, 9.531, 8.596], [7.337, 7.024, 3.643], [2.09, 7.596, 6.657]], "H": [[7.149, 4.781, 0.703], [2.49, 4.837, 4.554], [9.409, 1.273, 10.118], [0.405, 2.38, 8.128], [1.351, 0.155, 9.444], [2.026, 4.477, 0.231], [0.501, 0.637, 3.18], [4.731, 2.115, 7.676], [8.21, 4.145, 3.182], [1.586, 1.688, 6.98], [3.265, 0.613, 1.712], [7.717, 4.488, 8.071], [2.145, 2.695, 8.341], [8.56, 2.744, 6.016], [4.04, 3.902, 5.538], [6.467, 2.053, 7.96], [3.34, 1.315, 5.235], [6.447, 2.36, 1.463], [10.111, 5.106, 3.71], [2.323, 3.086, 3.075], [8.917, 1.582, 3.102], [1.269, 3.438, 6.977], [10.319, 5.57, 6.077], [8.943, 10.294, 6.489], [3.086, 2.65, 1.572]]}}, "structure_relaxed_by_dft": {"cubic_cell_side_angstrom": 10.35, "positions_angstrom": {"B": [[8.874, 7.477, 3.294], [10.238, 6.264, 3.287], [0.148, 9.263, 7.559], [5.539, 0.425, 4.717], [5.553, 5.511, 7.227], [3.442, 9.019, 2.798], [5.746, 3.777, 3.502], [2.037, 8.004, 2.249], [2.565, 7.338, 5.056], [6.228, 6.569, 8.49], [6.372, 8.167, 2.932], [0.189, 7.998, 8.855], [1.512, 6.962, 3.623], [7.877, 8.119, 0.357], [5.317, 6.471, 5.746], [6.457, 3.851, 5.139], [2.032, 8.644, 3.883], [9.875, 6.627, 1.721], [3.741, 8.549, 4.51], [4.326, 9.344, 7.212], [5.822, 8.075, 6.119], [4.735, 7.906, 3.293], [5.887, 2.023, 5.812], [0.596, 7.48, 7.061], [4.151, 6.778, 4.635], [6.409, 8.194, 7.85], [7.652, 2.521, 5.249], [4.905, 0.928, 3.115], [0.868, 8.159, 1.016], [2.788, 5.247, 0.634], [0.691, 9.231, 4.817], [4.463, 7.541, 0.441], [4.817, 3.27, 4.927], [9.543, 9.475, 8.87], [7.21, 0.804, 4.985], [7.414, 3.399, 3.726], [10.322, 10.08, 3.533], [4.328, 1.616, 4.741], [5.365, 5.041, 2.458], [4.794, 9.591, 0.937], [6.423, 5.48, 1.093], [7.935, 9.475, 9.496], [4.687, 5.1, 0.845], [2.794, 8.316, 9.4], [6.266, 2.237, 2.652], [8.235, 9.658, 5.66], [2.64, 9.157, 6.837], [0.571, 9.613, 10.039], [8.763, 7.807, 9.212], [3.717, 7.526, 1.934], [8.379, 6.701, 6.421], [2.763, 5.841, 4.124], [5.713, 0.225, 7.786], [9.247, 8.241, 1.558], [4.917, 7.304, 7.389], [4.605, 5.568, 8.508], [4.843, 9.416, 5.538], [4.202, 6.214, 3.039], [9.243, 7.017, 0.33], [2.602, 6.261, 2.327], [4.461, 2.619, 3.324], [5.536, 6.351, 10.102], [7.351, 5.539, 7.484], [7.492, 8.195, 6.404], [3.858, 5.877, 9.909], [6.992, 6.823, 5.187], [8.271, 9.627, 1.12], [5.102, 9.288, 8.847], [6.619, 0.56, 3.278], [8.828, 9.245, 2.838], [6.462, 7.258, 0.955], [9.263, 0.115, 10.27], [6.535, 6.406, 2.529], [7.816, 7.18, 7.985], [9.356, 9.018, 4.458], [6.56, 9.596, 5.506], [6.446, 9.045, 1.275], [7.846, 1.735, 3.666], [3.534, 4.708, 2.183], [3.235, 7.858, 7.764], [10.146, 7.368, 4.619]], "C": [[1.327, 8.064, 9.912], [9.933, 6.691, 6.078], [1.155, 9.252, 6.38], [4.144, 8.905, 9.979], [4.04, 0.016, 2.093], [7.244, 9.646, 2.534], [6.541, 5.313, 5.955], [1.439, 2.656, 7.619], [3.199, 3.213, 2.546], [5.615, 1.723, 7.384], [6.6, 9.643, 8.615], [7.351, 7.044, 3.648], [2.08, 7.62, 6.561]], "H": [[7.306, 4.733, 0.807], [2.473, 4.794, 4.579], [9.392, 1.297, 10.171], [0.419, 2.768, 7.99], [1.381, 0.114, 9.785], [1.951, 4.474, 0.284], [0.436, 0.627, 2.923], [4.63, 2.138, 7.638], [8.215, 4.127, 3.236], [1.437, 2.038, 6.719], [3.181, 0.571, 1.693], [7.808, 4.574, 8.011], [2.05, 2.183, 8.39], [8.582, 2.681, 5.982], [4.023, 3.906, 5.537], [6.363, 2.252, 7.994], [3.273, 1.315, 5.213], [6.427, 2.348, 1.469], [10.066, 5.152, 3.691], [2.279, 3.114, 3.133], [8.906, 1.505, 3.176], [1.856, 3.637, 7.378], [10.311, 5.657, 6.036], [8.786, 10.24, 6.556], [3.019, 2.668, 1.609]]}}, "notes_on_the_results": {"known_limit": "A later test found that the cells of amorphous B₆₈H₂₁C₁₁ at 1.583 g/cm³ (a packing of 69) have partly unmixed. On average, H is 44% of the atoms in a cell's richer half and 5% in the other, where a random mix would give about 27% and 15%. The means over the cells may therefore depend on their size, and needn't be a uniform film's. "}, "run_times": ["melt and quenches on learned NEPs in LAMMPS, and an anneal on PET-MAD-S 1.6, 6 runs (115 to 119 atoms): 3,076 to 7,903 s each on 4 vCPUs (AMD EPYC, Intel Xeon).", "r²SCAN+rVV10 relaxation in VASP, 4 runs (115 to 119 atoms): 449 to 1,268 s each on 16 vCPUs (AMD EPYC, Intel Xeon).", "r²SCAN response to a field in VASP, 2 runs (115 to 119 atoms): 1,119 to 1,744 s each on 16 vCPUs (AMD EPYC).", "r²SCAN+rVV10 force constants in VASP, with no result: 391 s on 16 vCPUs (AMD EPYC).", "r²SCAN+rVV10 elastic constants in VASP, with no result, 2 runs: 353 to 435 s each on 16 vCPUs (AMD EPYC).", "HSE06 levels in VASP, 2 runs (115 to 119 atoms): 63 to 74 s each on 16 vCPUs (AMD EPYC, Intel Xeon).", "r²SCAN optical spectrum in VASP, 2 runs (115 to 119 atoms): 279 to 459 s each on 16 vCPUs (AMD EPYC).", "r²SCAN+rVV10 force constants in VASP (115 atoms): 665 s on 16 vCPUs (AMD EPYC).", "r²SCAN+rVV10 elastic constants in VASP, 2 runs (119 atoms): 570 to 933 s each on 16 vCPUs (Intel Xeon)."]}